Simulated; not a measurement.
{"formula": "HfPd5Ge", "space_group": "P4/mmm", "property": "orbital make-up of the electronic states", "method": {"name": "r²SCAN, with Löwdin's projections of the states", "program": "our DFT code", "known_error": "In our tests on 61 crystals, our DFT code and VASP agreed within 0.05 eV on a centre and 1 point on a share nine times in ten, but another choice of orbitals often changes a share by 10 to 60% of itself, and typically moves a centre by 0.1 eV, or by 0.3 for an early metal's d and 0.7 for a metal's p."}, "notes": ["Our DFT code projects the states on free atoms' orbitals, made orthogonal by Löwdin's method, and our own script averages over energy, so counts and shares are approximate.", "A shell's centre is the mean energy of the middle 80% of its filled states, over all its element's atoms, and its marks are the means around their 10% and 90% points. Its count includes its share of the bonds, so a formally empty shell has one too.", "Energies are from the Fermi level, and states are counted down to −12 eV, or −17 for Hf 5d, Ge 4s and Ge 4p. A shell may have gaps between its marks, so its centre is a mean and needn't be a level. Weight in a distant band can pull a mark far out, and the centre too.", "Densities of states are of both spins, and are converged to about 5%, except beside narrow peaks and in dips. Those at the Fermi level are averaged over about 0.1 eV, so beside a steep edge they take in its tail.", "The rest of the states lies in shells that aren't named, such as most elements' outer s, or in no orbital, as between the atoms. Most metals' empty p shells aren't projected on, so their neighbours' counts and shares take in part of that weight.", "These states are calculated without spin–orbit coupling, which would split Hf 5d."], "structure": {"cell": {"a": 4.011, "c": 6.963}, "sites": [["Hf", "1a", 0, 0, 0], ["Pd", "1c", 0.5, 0.5, 0], ["Pd", "4i", 0, 0.5, 0.282], ["Ge", "1d", 0.5, 0.5, 0.5]], "relaxed_in": "r²SCAN", "starting_structure": "a calculated one from the Alexandria database"}, "values": {"filled_shells": {"Hf 5d": {"electrons_per_atom": 2.7, "centre_eV": -3.84, "lower_mark_eV": -5.9, "upper_mark_eV": -1.5}, "Pd 4d": {"electrons_per_atom": 9.3, "centre_eV": -3.9, "lower_mark_eV": -5.7, "upper_mark_eV": -2.2}, "Ge 4s": {"electrons_per_atom": 1.4, "centre_eV": -9.97, "lower_mark_eV": -11.0, "upper_mark_eV": -3.4}, "Ge 4p": {"electrons_per_atom": 2.9, "centre_eV": -4.39, "lower_mark_eV": -6.5, "upper_mark_eV": -1.3}}, "states_at_the_fermi_level_per_eV_per_atom": 0.2, "mean_states_per_eV_per_atom_in_ranges_from_the_fermi_level": {"−1.5 to 0 eV": 0.18, "−0.3 to 0 eV": 0.12, "0 to 0.3 eV": 0.34, "0 to 1.5 eV": 0.61}, "shares_at_the_fermi_level_percent": {"Pd 4d": 39, "Ge 4p": 26, "Hf 5d": 9, "Ge 4s": 5, "the rest": 21}, "states_at_the_fermi_level_per_eV_per_atom_of_its_element": {"Hf 5d": 0.12, "Pd 4d": 0.11, "Ge 4s": 0.067, "Ge 4p": 0.35}}, "ground_state": {"method": "r²SCAN", "program": "our DFT code", "energy_above_hull_meV_per_atom": 0, "magnetic_order": "none"}, "notes_on_the_results": {"notes": ["Within 1.5 eV of the Fermi level the density of states, per eV and atom and averaged over about 0.1 eV, is highest (0.98) at +1.30 eV. Within 1.5 eV of the Fermi level it is lowest (0.093) at −0.35 eV."]}, "run_times": {"this_property": ["Our DFT code, r²SCAN single point with density of states (7 atoms, 405 k-points, 2,560-point k-mesh for the density of states): 45 s on 4 vCPUs (AMD EPYC)."]}}